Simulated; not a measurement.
{"material": "P6₃/mcm Zr₅Si₃(10-10) on Pm-3m HoTl(100)", "family": "joints between two conductors", "design": {"substrate": "HoTl", "film": "Zr5Si3", "fit": 1}, "method": "One abrupt interface between two stoichiometric slabs in vacuum, at 0 K, with the film strained to the substrate. Indices are on the axes of each space group's standard setting. Each crystal was relaxed beforehand in r²SCAN+rVV10 in VASP. The learned potential PET-MAD ranked its faces and endings, and with D3 chose the arrangement, and but for magnetic metals and some other magnets set the film's thinning and inner displacements and each slab's far face, which DFT holds as they are. r²SCAN+rVV10 in our DFT code (PAW, 480 eV, dipole correction) relaxed up to 6 Å on each side of the interface, and the same atoms of each slab alone, for up to three pairs of endings. The values are those of the pair with the highest work of separation less the cost of its two cuts, which is the potential's less what the bare slabs gain in DFT.", "check_against_measurements": {"summary": "The works were compared with published values for 30 pairs. The 6 pairs of solid elements, whose values rest on estimated surface energies, were 0.27 J/m² off (root mean square), but the 24 of a metal on a carbide, nitride or boride, mostly measured as liquid drops and then raised by 28% (the median by which the solid metals' calculated surface energies exceed their liquids' measured surface tensions), were 1.3 J/m² too high on average, and their differences hardly beat predicting none (1.15 against 1.26 J/m²). The work functions of 41 faces, nearly all of elements, were 0.31 eV off, and 0.11 eV too low on average. Works between other compounds, and the distance, are unchecked. About a fifth of the library was added after this comparison: most of its magnets, ordered alloys and semimetals, every crystal of over 24 atoms, and those with Pr, Nd or a noble gas.", "properties": {"work of separation": {"bar": "missed, with an error in a change of 1.18 J/m², against a bar of 0.45 and 1.44 for predicting no change", "least_change_taken_as_resolved": "1.45 J/m²"}, "contact potential": {"bar": "missed, with an error in a change of 0.41 eV, against a bar of 0.30 and 0.82 for predicting no change", "least_change_taken_as_resolved": "0.45 eV"}}}, "known_limit": "Where our DFT code holds a lanthanide's 4f shell in the core, it uses pslibrary's PAW files with an added f projector. That projector was set by agreement with VASP, so a repeat in VASP isn't wholly independent.", "warnings": ["The 4f electrons of Ho are held in the core, as for a trivalent atom, by pslibrary's PAW files with an added f projector that was set by agreement with VASP.", "Nothing tests how far the two crystals would react in time, or whether this interface could be grown. Other faces, endings or oxygen contents can give very different values."], "substrate": {"formula": "HoTl", "space_group": "Pm-3m", "lattice_lengths_A": [3.731, 3.731, 3.731], "face": "(100)", "cells_in_the_ending": 1, "outer_planes_before_relaxing": "Ho, Tl at 1.9 Å", "on_the_relaxed_bare_face": "each element's outermost atom lies at a depth of 0.0 Å for Ho and 1.7 Å for Tl", "bare_work_function_eV": 3.48}, "film": {"formula": "Zr5Si3", "space_group": "P6_3/mcm", "lattice_lengths_A": [7.985, 7.985, 5.552], "face": "(10-10)", "cells_in_the_ending": 1, "outer_planes_before_relaxing": "Zr₂, Zr₂ at 0.5 Å, Si₂ at 0.9 Å, Si₂ at 2.5 Å", "on_the_relaxed_bare_face": "each element's outermost atom lies at a depth of 0.0 Å for Zr and 0.8 Å for Si", "note": "The lattice lengths are the unstrained crystal's, and the bare levels the strained film's.", "bare_work_function_eV": 3.87}, "fit": "2 cells of Zr₅Si₃(10-10) on 6 of HoTl(100), with [0001] along [011], in 83.5 Å² and 112 atoms; the film is strained by −0.9% and −5.0% in the plane and +1.6% along its normal", "values": {"work_of_separation_J_per_m2": 3.09, "shortest_distance_across_A": 2.91, "contact_potential_eV": 0.4}, "standard_errors": {"work_of_separation_J_per_m2": 0.22, "contact_potential_eV": 0.3, "shortest_distance_across_A": 0.01}, "definitions": {"work_of_separation_J_per_m2": "The energy to part the interface into two relaxed slabs, with the film still strained.", "shortest_distance_across_A": "The shortest distance between an atom of the substrate and one of the film.", "contact_potential_eV": "The film's work function less the substrate's, on the bare faces that join.", "standard_errors": "Rough allowances for tied endings, a field in a slab, charge in r²SCAN's bands or a semimetal's gap on the k-mesh. They aren't statistical, and leave out the method's own error."}, "search": ["the learned potential PET-MAD, with D3's dispersion, relaxed 48 placings of 6 pairs of endings, and has a work of separation of 2.93 J/m² for this one", "HoTl ends, before relaxing and in one cell of its face, in Ho, Tl at 1.9 Å", "Zr₅Si₃ ends, before relaxing and in one cell of its face, in Zr₂, Zr₂ at 0.5 Å, Si₂ at 0.9 Å, Si₂ at 2.5 Å", "the potential has no spin, and was given Y in place of Ho"], "other_endings": ["in the same DFT with Zr₅Si₃ ending in Si₂, Zr₂ at 0.4 Å, Zr₂ at 0.9 Å, Zr₂Si₂ at 2.7 Å, which ranks 0.27 J/m² behind: contact potential +0.99 eV and work of separation 2.65 J/m², with a bare work function of 4.47 eV for Zr₅Si₃ and Si–Ho nearest across (its joined cell's furthest atom, of Ho, moved 0.28 Å)", "in the same DFT with Zr₅Si₃ ending in Zr₂Si₂, Zr₂ at 1.8 Å, Zr₂ at 2.3 Å, Si₂ at 2.7 Å, which ranks 0.28 J/m² behind: contact potential +0.17 eV and work of separation 2.82 J/m², with a bare work function of 3.65 eV for Zr₅Si₃ and Si–Ho nearest across (its joined cell's furthest atom, of Ho, moved 0.73 Å)", "another pair of endings ties with the first, in this ranking or in the potential's alone, so its values could have come first"], "bonding": "shortest distance across 2.91 Å (Si–Ho, the film's atom first); contacts within 1.17 times their covalent radii and 0.7 Å of both atoms' shortest: Si–Ho 4.8 per nm² at 2.91–2.92 Å, Zr–Ho 21.6 per nm² at 3.08–3.60 Å", "structure": {"cell_A": [[3.731, 3.731, 0.0], [-11.193, 11.193, 0.0], [0.0, 0.0, 40.96]], "symbols": "Tl Ho Tl Ho Tl Ho Tl Ho Tl Ho Tl Ho Tl Ho Tl Ho Tl Ho Tl Ho Tl Ho Tl Ho Tl Ho Tl Ho Tl Ho Tl Ho Tl Ho Tl Ho Tl Ho Tl Ho Tl Ho Tl Ho Tl Ho Tl Ho Zr Zr Si Si Zr Zr Zr Zr Si Si Si Si Zr Zr Zr Zr Zr Zr Si Si Zr Zr Zr Zr Si Si Si Si Zr Zr Zr Zr Zr Zr Si Si Zr Zr Zr Zr Si Si Si Si Zr Zr Zr Zr Zr Zr Si Si Zr Zr Zr Zr Si Si Si Si Zr Zr Zr Zr", "substrate_atoms": 48, "positions_from_the_learned_potential_A": [[-5.6, 9.32, 6.75], [-7.46, 7.46, 8.49], [-5.59, 9.33, 10.34], [-7.46, 7.46, 12.28], [-5.6, 9.33, 14.15], [-3.73, 11.19, 16.04], [-5.6, 9.32, 17.91], [-3.74, 11.19, 19.55], [-5.6, 13.06, 6.75], [-7.46, 11.19, 8.49], [-9.32, 9.33, 10.34], [-7.46, 11.19, 12.28], [-9.33, 9.33, 14.15], [-7.33, 11.35, 16.09], [-9.08, 9.77, 18.12], [-6.91, 11.56, 20.02], [-1.86, 5.59, 6.75], [-3.73, 3.73, 8.49], [-1.86, 5.6, 10.34], [-3.73, 3.73, 12.28], [-1.87, 5.6, 14.15], [-0.16, 7.33, 16.09], [-2.31, 5.35, 18.12], [-0.36, 6.91, 20.02], [-1.86, 9.32, 6.75], [-3.73, 7.46, 8.49], [-5.59, 5.6, 10.34], [-3.73, 7.46, 12.28], [-1.87, 9.33, 14.15], [-3.87, 7.3, 16.09], [-2.12, 8.88, 18.13], [-4.28, 7.1, 20.02], [-9.33, 13.06, 6.75], [-11.19, 11.19, 8.49], [-9.32, 13.06, 10.34], [0.0, 0.0, 12.28], [-9.33, 13.06, 14.15], [-11.03, 11.32, 16.09], [-8.89, 13.31, 18.12], [0.36, 0.55, 20.02], [1.87, 5.59, 6.75], [0.0, 3.73, 8.49], [-1.86, 1.87, 10.34], [0.0, 3.73, 12.28], [1.87, 5.6, 14.15], [-0.0, 3.73, 16.04], [1.87, 5.59, 17.9], [-0.01, 3.73, 19.55], [-6.03, 11.63, 34.16], [0.44, 1.43, 34.16], [1.54, 4.08, 34.21], [-7.12, 8.99, 34.2], [-8.17, 13.78, 32.51], [-8.61, 10.48, 32.51], [-1.86, 1.87, 31.89], [0.01, 3.74, 31.9], [0.79, 1.09, 31.52], [-6.37, 11.98, 31.52], [2.03, 3.58, 29.97], [-7.62, 9.49, 29.97], [-10.25, 10.27, 29.57], [-8.39, 12.13, 29.57], [-0.22, 2.09, 29.02], [-5.37, 10.97, 29.02], [2.33, 3.28, 27.24], [-7.91, 9.79, 27.24], [-6.85, 12.46, 27.24], [-9.93, 11.81, 27.24], [-5.38, 10.97, 25.45], [-0.23, 2.08, 25.45], [-6.56, 13.91, 24.92], [-8.48, 12.09, 24.92], [-7.58, 9.51, 24.52], [2.04, 3.61, 24.52], [-6.57, 11.8, 22.96], [0.61, 0.89, 22.96], [-7.46, 7.47, 22.67], [-5.59, 9.33, 22.38], [-8.82, 10.24, 22.09], [-8.42, 13.56, 22.09], [-0.44, 6.04, 34.16], [-5.15, 7.03, 34.16], [-4.06, 9.67, 34.21], [-1.53, 3.4, 34.2], [-2.58, 8.18, 32.51], [-3.01, 4.88, 32.51], [-7.46, 7.47, 31.89], [-5.59, 9.33, 31.9], [-4.81, 6.69, 31.52], [-0.78, 6.38, 31.52], [-3.57, 9.17, 29.97], [-2.02, 3.89, 29.97], [-4.66, 4.67, 29.57], [-2.79, 6.54, 29.57], [-5.81, 7.69, 29.02], [0.23, 5.38, 29.02], [-3.27, 8.88, 27.24], [-2.31, 4.19, 27.24], [-1.25, 6.86, 27.24], [-4.33, 6.21, 27.24], [0.24, 5.39, 25.45], [-5.8, 7.7, 25.45], [-4.62, 4.76, 24.92], [-2.7, 6.58, 24.92], [-2.03, 3.86, 24.52], [-3.6, 9.16, 24.52], [-0.6, 6.57, 22.96], [-4.62, 6.86, 22.96], [-1.86, 1.87, 22.39], [0.01, 3.74, 22.67], [-2.77, 5.09, 22.09], [-2.37, 8.42, 22.09]], "relaxed_positions_A": [[-5.6, 9.32, 6.75], [-7.46, 7.46, 8.49], [-5.59, 9.33, 10.34], [-7.46, 7.46, 12.28], [-5.6, 9.33, 14.15], [-3.73, 11.19, 16.01], [-5.6, 9.33, 17.76], [-3.73, 11.19, 19.47], [-5.6, 13.06, 6.75], [-7.46, 11.19, 8.49], [-9.32, 9.33, 10.34], [-7.46, 11.19, 12.28], [-9.33, 9.33, 14.15], [-7.37, 11.35, 16.09], [-9.11, 9.76, 18.15], [-6.91, 11.48, 19.99], [-1.86, 5.59, 6.75], [-3.73, 3.73, 8.49], [-1.86, 5.6, 10.34], [-3.73, 3.73, 12.28], [-1.87, 5.6, 14.15], [-0.16, 7.37, 16.09], [-2.29, 5.39, 18.15], [-0.28, 6.91, 19.99], [-1.86, 9.32, 6.75], [-3.73, 7.46, 8.49], [-5.59, 5.6, 10.34], [-3.73, 7.46, 12.28], [-1.87, 9.33, 14.15], [-3.83, 7.3, 16.09], [-2.08, 8.9, 18.15], [-4.28, 7.18, 19.99], [-9.33, 13.06, 6.75], [-11.19, 11.19, 8.49], [-9.32, 13.06, 10.34], [0.0, 0.0, 12.28], [-9.33, 13.06, 14.15], [-11.03, 11.29, 16.09], [-8.9, 13.27, 18.15], [0.28, 0.55, 19.99], [1.87, 5.59, 6.75], [0.0, 3.73, 8.49], [-1.86, 1.87, 10.34], [0.0, 3.73, 12.28], [1.87, 5.6, 14.15], [0.0, 3.73, 16.01], [1.87, 5.6, 17.76], [0.0, 3.73, 19.47], [-6.04, 11.63, 34.09], [0.44, 1.43, 34.09], [1.53, 4.07, 34.14], [-7.13, 8.99, 34.13], [-8.18, 13.78, 32.44], [-8.61, 10.48, 32.44], [-1.86, 1.87, 31.82], [0.0, 3.73, 31.83], [0.78, 1.09, 31.45], [-6.38, 11.97, 31.45], [2.03, 3.57, 29.9], [-7.62, 9.49, 29.9], [-10.26, 10.26, 29.51], [-8.39, 12.13, 29.5], [-0.22, 2.09, 28.95], [-5.37, 10.97, 28.96], [2.32, 3.28, 27.17], [-7.91, 9.78, 27.17], [-6.85, 12.45, 27.17], [-9.94, 11.8, 27.17], [-5.38, 10.98, 25.38], [-0.21, 2.08, 25.38], [-6.55, 13.87, 24.85], [-8.52, 12.1, 24.85], [-7.57, 9.52, 24.43], [2.06, 3.62, 24.44], [-6.64, 11.75, 22.88], [0.56, 0.82, 22.88], [-7.46, 7.46, 22.6], [-5.59, 9.33, 22.31], [-8.86, 10.16, 21.98], [-8.49, 13.52, 21.98], [-0.44, 6.03, 34.09], [-5.16, 7.03, 34.09], [-4.06, 9.67, 34.14], [-1.53, 3.39, 34.13], [-2.58, 8.18, 32.44], [-3.01, 4.88, 32.44], [-7.46, 7.46, 31.82], [-5.59, 9.33, 31.83], [-4.81, 6.68, 31.45], [-0.78, 6.38, 31.45], [-3.57, 9.17, 29.9], [-2.02, 3.89, 29.9], [-4.66, 4.67, 29.51], [-2.79, 6.53, 29.5], [-5.82, 7.69, 28.95], [0.23, 5.38, 28.96], [-3.27, 8.87, 27.17], [-2.32, 4.19, 27.17], [-1.25, 6.86, 27.17], [-4.34, 6.21, 27.17], [0.22, 5.38, 25.38], [-5.81, 7.68, 25.38], [-4.64, 4.79, 24.85], [-2.67, 6.56, 24.85], [-2.06, 3.84, 24.43], [-3.62, 9.14, 24.44], [-0.56, 6.65, 22.88], [-4.55, 6.9, 22.88], [-1.86, 1.87, 22.31], [0.0, 3.73, 22.59], [-2.7, 5.14, 21.98], [-2.32, 8.5, 21.98]], "largest_force_eV_per_A": 0.021}, "run_times": ["structure search with the learned potential PET-MAD and D3 (112 atoms): 178 s on 16 vCPUs (Intel Xeon).", "r²SCAN+rVV10 relaxation of a slab in our DFT code, 7 runs (48 to 112 atoms): 92 to 617 s each on 16 vCPUs (Intel Xeon).", "r²SCAN+rVV10 single point of a slab in our DFT code, 7 runs (48 to 112 atoms): 66 to 367 s each on 16 vCPUs (Intel Xeon)."]}